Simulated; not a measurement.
{"material": "amorphous SiO₂/largely crystalline HfO₂ with an oxide layer of 75% Gd and 25% Mg", "family": "dipole layers between amorphous silica and largely crystalline hafnia", "design": {"dopant": "Gd", "codopant": "Mg", "share": 25}, "added_cations_1e14_per_cm2": {"Gd": 5.44, "Mg": 1.81}, "method": "Learned potentials made this structure. NEP89 quenched the two films, and PET-MAD relaxed them, and then, with every mass set to 25 u, melted the middle of the stack at 5000 K, held it at 3200 K for 4.5 ps, cooled it to 1400 K in 9 ps and then to 100 K, and relaxed it. r²SCAN in VASP at 420 eV (PAW, Γ point, dipole correction) then relaxed it for up to 12 steps, towards 0.12 eV/Å. Atoms tagged 0 stayed where the potentials put them, and those tagged 2 moved as one body. A threshold shift is the vacuum step of a blank, which is the same stack with a layer of HfO₂, less this stack's. The learned potential is poor for open 4f shells, so it melted Y in place of Gd, and only the DFT relaxation tells the two apart. There Gd is trivalent, with its 4f electrons held in the core, so their levels are left out of the gap. Our DFT code has no PAW file of Eu, Gd or Yb with 4f in the core, so VASP calculated these cells. The undoped ones are our DFT code's.", "check_against_measurements": "This method missed its check: for six elements, differences between mean shifts were 0.32 V off, where 0.25 was allowed and predicting no change gives 0.44. That supports a large change's direction, and not its size. The other quantities are unchecked. Measured with Gd alone, in other stacks: about −0.35 V from a cap of unknown dose, though +0.11 V without the gate's silicon overlayer (Caraveo-Frescas et al., Applied Physics Letters, 2012).", "limits": "There is no silicon channel, gate metal or fixed charge, and the layer was put at the interface by hand. The potentials have no explicit long-range electrostatics. PET-MAD's energies favour large dipoles more than r²SCAN's do, so it probably exaggerates differences between layers. The slab's free faces can set its gap. The melt's height is fixed by an assumed volume for each oxide, which the added thickness mostly repeats.", "note": "This is one small glass. Its step scatters from glass to glass by 0.6 to 1.2 V, depending on the layer, so only the mean of many is a prediction. A state's shares are of its weight inside VASP's PAW spheres, and another division would give other shares.", "zero_of_the_shifts": "The blank only adds HfO₂ to HfO₂, which should shift nothing, yet its vacuum step lies 0.26 ± 0.05 V from that of the stack with no layer, for an unknown cause. So the zero of these shifts is unsure by about that much, and those from the blank were mostly more negative than the measured ones.", "threshold_shift_of_all_cells_V": {"mean": -0.456, "standard_error": 0.075, "cells": 126, "mean_from_the_stack_with_no_layer": -0.186}, "r2SCAN": {"vacuum_step_hafnia_less_silica_eV": -1.115, "slab_gap_eV": 4.072, "highest_filled_state_shares": {"Si": 0.0, "O": 0.9, "Hf": 0.05, "Gd": 0.04, "Mg": 0.0}, "lowest_empty_state_shares": {"Si": 0.0, "O": 0.15, "Hf": 0.85, "Gd": 0.0, "Mg": 0.0}, "threshold_shift_V": -0.126, "largest_force_left_eV_per_angstrom": 0.715, "dopants": {"Gd": {"effective_coordination_number": 5.26, "oxygen_bond_angstrom": 2.274, "share_of_its_oxygens_on_Si": 0.48, "share_of_its_oxygens_on_Hf": 0.48}, "Mg": {"effective_coordination_number": 4.38, "oxygen_bond_angstrom": 1.999, "share_of_its_oxygens_on_Si": 0.38, "share_of_its_oxygens_on_Hf": 0.5}}, "Si_O_Si_bridges": 43, "oxygens_on_one_Si": 10, "O_O_bonds": 0}, "structure_from_the_learned_potentials": {"cell_angstrom": [10.5, 10.5, 29.0], "elements": "Si Si O O O O Si Si O Si Si Si O O Si O O O O O Si Si Si O Si Si O O Si Si O Si O O O O O Si Si O O O O O O O O O O O Si O Si O O O Si O O O Si O O O O O O O O Si Si O O O O O Hf Hf Hf O O O Hf O O O O O Hf O Hf O Hf O O O O Hf O O Hf O Hf Hf Hf O O Hf Hf O Hf O O O O O Hf O O O O O Hf Hf Hf O Hf O Hf O O O O O O Hf O O O O O Hf O Hf Gd O Gd Gd O Gd O Mg O Gd O Gd Mg O O O O O O", "tags": "1110111010001000001010101001111100010000111001100100101001011110011001011121111112121222212121211222122211121122221211122121211222111122222211211111111111111111111", "positions_angstrom": [[0.242, 0.589, 10.967], [8.085, 1.078, 9.291], [1.794, 5.66, 9.653], [2.651, 1.291, 7.348], [4.094, 5.411, 10.627], [6.876, 9.714, 12.251], [2.781, 8.552, 12.979], [8.625, 1.405, 6.238], [7.697, 7.3, 12.801], [2.862, 2.906, 7.278], [1.826, 6.92, 8.631], [10.411, 3.842, 6.188], [3.866, 9.078, 14.066], [6.499, 3.457, 7.512], [7.624, 4.631, 7.556], [4.256, 3.054, 6.357], [7.015, 5.874, 6.732], [8.949, 10.359, 5.816], [5.36, 7.623, 11.455], [7.37, 8.236, 5.69], [7.241, 0.167, 13.543], [3.783, 0.12, 7.385], [2.852, 4.496, 10.05], [3.461, 9.398, 6.354], [6.85, 8.171, 11.752], [7.291, 8.768, 8.896], [8.755, 1.414, 7.881], [7.565, 1.668, 12.91], [8.475, 3.002, 13.07], [7.61, 3.85, 10.396], [8.662, 10.087, 14.155], [4.416, 6.397, 11.849], [2.096, 7.242, 5.485], [6.136, 8.044, 8.006], [7.091, 1.838, 5.752], [3.11, 6.926, 12.64], [9.135, 4.276, 7.101], [0.604, 6.722, 5.972], [6.324, 7.329, 6.542], [3.176, 3.6, 8.737], [1.335, 8.439, 13.694], [0.048, 9.72, 11.724], [7.302, 2.378, 9.82], [7.843, 4.937, 9.119], [9.776, 2.42, 5.606], [7.601, 8.074, 10.312], [1.676, 8.326, 9.419], [1.421, 3.504, 6.771], [3.222, 7.095, 7.808], [8.779, 3.677, 11.577], [3.409, 7.758, 6.33], [8.639, 8.682, 7.937], [5.948, 4.13, 12.902], [4.869, 7.239, 5.821], [2.965, 9.276, 11.496], [10.0, 7.893, 5.707], [8.78, 8.806, 6.288], [1.544, 0.422, 9.979], [7.026, 10.352, 9.144], [6.291, 4.153, 11.317], [1.74, 2.701, 12.49], [5.161, 5.583, 13.106], [2.642, 1.57, 13.162], [5.224, 0.85, 7.161], [3.758, 9.966, 8.846], [0.428, 1.926, 11.892], [2.422, 3.496, 11.22], [0.204, 5.249, 5.352], [0.657, 6.54, 7.59], [2.531, 9.625, 9.949], [5.748, 2.313, 6.64], [9.331, 0.812, 10.23], [1.077, 6.149, 20.035], [6.32, 2.638, 20.036], [7.971, 2.619, 23.643], [3.004, 0.545, 16.552], [7.687, 6.063, 17.604], [5.212, 4.417, 19.493], [4.97, 7.833, 19.5], [9.816, 6.677, 14.484], [0.538, 9.589, 16.247], [2.722, 6.124, 23.637], [10.249, 7.639, 19.343], [10.413, 2.622, 23.586], [1.05, 2.681, 20.049], [7.973, 6.118, 23.638], [2.715, 9.623, 23.64], [10.367, 7.874, 21.629], [9.118, 7.871, 23.216], [0.926, 7.458, 17.754], [6.531, 9.619, 22.116], [6.614, 4.244, 17.998], [9.119, 0.868, 23.218], [4.2, 5.945, 16.164], [7.644, 4.366, 21.826], [3.2, 8.178, 17.056], [0.56, 9.61, 19.488], [3.865, 0.87, 23.216], [5.117, 0.869, 21.631], [7.646, 0.866, 21.83], [2.419, 2.417, 17.6], [5.118, 7.868, 21.629], [3.865, 7.872, 23.213], [3.868, 4.371, 23.217], [10.392, 1.105, 19.422], [8.569, 8.151, 18.237], [1.439, 4.357, 17.851], [1.282, 6.124, 22.11], [7.327, 9.771, 18.249], [6.326, 6.173, 19.936], [6.531, 6.118, 22.115], [7.645, 7.87, 21.828], [5.117, 4.369, 21.633], [10.369, 0.87, 21.63], [6.299, 9.499, 20.023], [10.414, 6.123, 23.583], [2.592, 6.202, 17.423], [5.83, 0.826, 18.165], [3.943, 2.901, 18.931], [2.395, 7.874, 21.822], [2.396, 0.873, 21.824], [2.49, 0.844, 18.963], [6.53, 2.616, 22.116], [7.44, 2.308, 18.353], [1.279, 9.623, 22.11], [0.492, 1.541, 17.485], [4.446, 0.766, 19.589], [10.409, 9.623, 23.585], [1.282, 2.622, 22.112], [2.72, 2.623, 23.642], [9.194, 2.968, 19.007], [4.958, 3.141, 13.649], [6.922, 6.859, 15.897], [8.824, 5.021, 16.47], [5.156, 9.619, 23.583], [9.118, 4.367, 23.213], [5.162, 2.619, 23.59], [5.164, 6.123, 23.589], [7.967, 9.619, 23.648], [2.396, 4.372, 21.826], [3.92, 6.022, 19.025], [0.102, 4.424, 19.444], [10.368, 4.368, 21.627], [2.004, 9.693, 17.675], [4.039, 1.126, 14.67], [1.725, 5.94, 15.585], [3.385, 4.701, 14.541], [9.807, 0.79, 15.677], [8.056, 0.881, 16.918], [9.706, 8.428, 13.056], [8.472, 0.539, 19.355], [0.798, 7.74, 15.512], [9.531, 2.791, 14.269], [0.02, 4.713, 15.156], [9.18, 5.846, 19.105], [4.993, 7.947, 15.756], [7.901, 6.158, 14.423], [3.208, 3.04, 15.892], [5.894, 8.302, 17.789], [1.469, 3.914, 13.568], [3.688, 9.353, 19.485], [6.066, 0.197, 14.617], [7.427, 4.234, 13.666]]}, "structure_after_r2SCAN": {"cell_angstrom": [10.5, 10.5, 29.0], "elements": "Si Si O O O O Si Si O Si Si Si O O Si O O O O O Si Si Si O Si Si O O Si Si O Si O O O O O Si Si O O O O O O O O O O O Si O Si O O O Si O O O Si O O O O O O O O Si Si O O O O O Hf Hf Hf O O O Hf O O O O O Hf O Hf O Hf O O O O Hf O O Hf O Hf Hf Hf O O Hf Hf O Hf O O O O O Hf O O O O O Hf Hf Hf O Hf O Hf O O O O O O Hf O O O O O Hf O Hf Gd O Gd Gd O Gd O Mg O Gd O Gd Mg O O O O O O", "tags": "1110111010001000001010101001111100010000111001100100101001011110011001011121111112121222212121211222122211121122221211122121211222111122222211211111111111111111111", "positions_angstrom": [[0.286, 0.88, 11.016], [8.106, 1.064, 9.299], [1.832, 5.67, 9.667], [2.651, 1.291, 7.348], [4.242, 5.654, 10.365], [7.087, 9.762, 12.211], [2.82, 8.652, 12.849], [8.625, 1.405, 6.238], [7.717, 7.266, 12.703], [2.862, 2.906, 7.278], [1.826, 6.92, 8.631], [10.411, 3.842, 6.188], [3.779, 9.3, 13.968], [6.499, 3.457, 7.512], [7.624, 4.631, 7.556], [4.256, 3.054, 6.357], [7.015, 5.874, 6.732], [8.949, 10.359, 5.816], [5.436, 7.811, 11.358], [7.37, 8.236, 5.69], [7.37, 0.142, 13.587], [3.783, 0.12, 7.385], [3.016, 4.598, 10.007], [3.461, 9.398, 6.354], [6.946, 8.228, 11.702], [7.291, 8.768, 8.896], [8.755, 1.414, 7.881], [7.729, 1.676, 13.042], [8.517, 3.102, 13.02], [7.592, 3.83, 10.34], [8.736, 9.985, 14.199], [4.532, 6.533, 11.678], [2.096, 7.242, 5.485], [6.136, 8.044, 8.006], [7.091, 1.838, 5.752], [3.264, 7.041, 12.546], [9.135, 4.276, 7.101], [0.604, 6.722, 5.972], [6.324, 7.329, 6.542], [3.176, 3.6, 8.737], [1.332, 8.43, 13.38], [0.072, 10.352, 12.182], [7.283, 2.352, 9.786], [7.843, 4.937, 9.119], [9.776, 2.42, 5.606], [7.74, 8.095, 10.284], [1.634, 8.336, 9.406], [1.421, 3.504, 6.771], [3.222, 7.095, 7.808], [8.752, 3.687, 11.494], [3.409, 7.758, 6.33], [8.639, 8.682, 7.937], [5.984, 4.19, 12.807], [4.869, 7.239, 5.821], [3.014, 9.355, 11.386], [10.0, 7.893, 5.707], [8.78, 8.806, 6.288], [1.466, 0.408, 9.956], [7.026, 10.352, 9.144], [6.257, 4.123, 11.22], [1.814, 3.005, 12.4], [5.253, 5.67, 12.909], [2.423, 1.755, 13.197], [5.224, 0.85, 7.161], [3.758, 9.966, 8.846], [0.593, 2.418, 11.486], [2.878, 3.686, 11.318], [0.204, 5.249, 5.352], [0.657, 6.54, 7.59], [2.498, 9.664, 9.886], [5.748, 2.313, 6.64], [9.364, 0.842, 10.242], [1.229, 6.527, 19.484], [6.453, 3.02, 19.532], [8.131, 3.042, 23.113], [3.467, 0.855, 16.608], [7.729, 6.528, 17.41], [5.338, 4.794, 19.006], [5.012, 8.272, 18.99], [9.912, 6.857, 14.335], [1.042, 9.987, 15.871], [2.881, 6.546, 23.107], [10.352, 8.055, 18.929], [10.573, 3.045, 23.056], [1.204, 3.164, 19.524], [8.133, 6.54, 23.108], [2.874, 10.046, 23.111], [10.527, 8.297, 21.099], [9.278, 8.294, 22.686], [1.068, 7.912, 17.353], [6.691, 10.042, 21.586], [6.694, 4.589, 17.537], [9.278, 1.291, 22.688], [4.276, 6.134, 16.101], [7.804, 4.788, 21.296], [3.568, 8.42, 17.184], [0.749, 9.943, 19.142], [4.025, 1.293, 22.686], [5.277, 1.292, 21.101], [7.806, 1.289, 21.3], [2.413, 2.816, 17.367], [5.278, 8.291, 21.099], [4.025, 8.294, 22.683], [4.027, 4.794, 22.688], [10.587, 1.482, 18.968], [8.751, 8.533, 17.761], [1.431, 4.738, 17.421], [1.441, 6.546, 21.58], [7.499, 10.196, 17.744], [6.487, 6.583, 19.345], [6.691, 6.54, 21.585], [7.805, 8.293, 21.298], [5.277, 4.792, 21.103], [10.528, 1.293, 21.1], [6.43, 9.944, 19.505], [10.574, 6.546, 23.053], [2.642, 6.535, 17.289], [6.062, 1.266, 17.676], [4.041, 3.254, 18.562], [2.555, 8.297, 21.292], [2.556, 1.296, 21.295], [2.37, 1.228, 18.66], [6.69, 3.039, 21.586], [7.599, 2.732, 17.817], [1.438, 10.046, 21.581], [0.543, 2.02, 17.016], [4.636, 1.235, 19.062], [10.569, 10.046, 23.056], [1.442, 3.045, 21.583], [2.88, 3.046, 23.112], [9.275, 3.285, 18.716], [5.02, 3.213, 13.586], [6.988, 7.006, 15.633], [8.975, 5.333, 16.432], [5.316, 10.042, 23.054], [9.278, 4.79, 22.684], [5.322, 3.042, 23.06], [5.324, 6.546, 23.059], [8.126, 10.042, 23.119], [2.556, 4.795, 21.296], [4.014, 6.351, 18.831], [0.067, 4.822, 18.993], [10.528, 4.791, 21.098], [2.281, 9.981, 17.511], [4.052, 1.275, 14.516], [1.896, 6.352, 15.38], [3.459, 5.008, 14.371], [10.125, 1.024, 15.189], [8.266, 1.334, 16.425], [9.741, 8.497, 12.796], [8.723, 0.788, 18.838], [0.849, 8.041, 15.299], [9.701, 3.052, 14.077], [0.225, 4.916, 15.173], [9.225, 6.322, 18.916], [5.138, 8.158, 15.484], [8.059, 6.214, 14.328], [3.087, 3.256, 15.597], [6.168, 8.607, 17.406], [1.522, 4.273, 13.372], [3.846, 9.889, 19.177], [6.115, 0.062, 14.577], [7.45, 4.299, 13.584]]}, "run_times": ["melt and quench of 2 cells with the learned potential PET-MAD, 64 runs (163 atoms): 2,871 to 4,697 s each on 4 vCPUs (AMD EPYC).", "r²SCAN relaxation in VASP, 126 runs (163 atoms): 988 to 4,144 s each on 16 vCPUs (AMD EPYC, Intel Xeon).", "HSE06 single point in VASP, 4 runs (163 atoms): 1,244 to 1,640 s each on 16 vCPUs (AMD EPYC, Intel Xeon)."]}